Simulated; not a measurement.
{"formula": "La2Pd4ZnSn3", "space_group": "P-4m2", "property": "plasma frequency and Fermi velocity", "method": {"name": "r²SCAN", "program": "The DFT code and BoltzTraP2 26.3.1", "known_error": "In our tests on 28 metals, its plasma frequencies missed the measured ones by 13% in the median and were mostly too high, most of all in the magnets Fe and FeSn, at 1.7 and 2.6 times the measured."}, "notes": ["BoltzTraP2 interpolated the bands from 600 irreducible k-points. The sums over the Fermi surface are at 300 K, without spin–orbit coupling. The plasma frequency is Drude's, unscreened. All electrons are taken to have one mean free path λ, which isn't calculated. Correlations that make electrons heavier are left out."], "values": {"plasma_frequency_eV": 3.92, "rms_fermi_velocity_1e5_m_per_s": 4.84, "resistivity_times_mean_free_path_1e-16_ohm_m2": 16.9, "lowest_plasma_frequency_eV": 3.33, "highest_plasma_frequency_eV": 4.18, "resistivity_times_mean_free_path_along_best_axis_1e-16_ohm_m2": 14.4, "resistivity_times_mean_free_path_along_worst_axis_1e-16_ohm_m2": 25.6}, "structure": {"cell": {"a": 4.612, "c": 10.358}, "sites": [["La", "2g", 0, 0.5, 0.2475], ["Pd", "1a", 0, 0, 0], ["Pd", "1b", 0.5, 0.5, 0], ["Pd", "2g", 0, 0.5, 0.6184], ["Zn", "1c", 0.5, 0.5, 0.5], ["Sn", "1d", 0, 0, 0.5], ["Sn", "2g", 0, 0.5, 0.8701]], "relaxed_in": "r²SCAN", "starting_structure": "a calculated one from the Alexandria database"}, "ground_state": {"method": "r²SCAN", "program": "dft", "energy_above_hull_meV_per_atom": 21, "magnetic_order": "none"}, "notes_on_the_results": {"notes": ["The plasma frequency is 4.18 eV in the ab plane and 3.33 along c, with a root mean square of 3.92. On their own k-mesh, these sums have 0.55 states per eV and atom at the Fermi level.", "The resistivity times λ is 14.4 × 10⁻¹⁶ Ω m² in the ab plane and 25.6 along c, with a harmonic mean of 16.9."]}, "run_times": {"this_property": ["r²SCAN single point with band energies (10 atoms, 196 k-points, bands at 42 k-points): 30 s on 4 vCPUs (AMD EPYC).", "r²SCAN single point with band energies, 6 runs (10 atoms, 196 k-points): from 17 s (bands at 105 k-points) to 43 s (bands at 320 k-points) on 16 vCPUs (AMD EPYC), summing to 3.1 min.", "BoltzTraP2, band interpolation and Boltzmann transport, 4 runs (10 atoms, 8 bands): from 4 s (42 irreducible k-points) to 6 s (600 irreducible k-points) on 4 vCPUs (Intel Xeon), summing to 18 s.", "Together these used 53 vCPU-minutes."]}}